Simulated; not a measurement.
{"formula": "ZrGa2", "space_group": "Imma", "property": "orbital make-up of the electronic states", "method": {"name": "r²SCAN, with Löwdin's projections of the states", "program": "our DFT code", "known_error": "In our tests on 61 crystals, our DFT code and VASP agreed within 0.05 eV on a centre and 1 point on a share nine times in ten, but another choice of orbitals often changes a share by 10 to 60% of itself, and typically moves a centre by 0.1 eV, or by 0.3 for an early metal's d and 0.7 for a metal's p."}, "notes": ["Our DFT code projects the states on free atoms' orbitals, made orthogonal by Löwdin's method, and our own script averages over energy, so counts and shares are approximate.", "A shell's centre is the mean energy of the middle 80% of its filled states, over all its element's atoms, and its marks are the means around their 10% and 90% points. Its count includes its share of the bonds, so a formally empty shell has one too.", "Energies are from the Fermi level, and states are counted down to −17 eV. A shell may have gaps between its marks, so its centre is a mean and needn't be a level. Weight in a distant band can pull a mark far out, and the centre too.", "Densities of states are of both spins, and are converged to about 5%, except beside narrow peaks and in dips. Those at the Fermi level are averaged over about 0.1 eV, so beside a steep edge they take in its tail.", "The rest of the states lies in shells that aren't named, such as most elements' outer s, or in no orbital, as between the atoms. Most metals' empty p shells aren't projected on, so their neighbours' counts and shares take in part of that weight."], "structure": {"cell": {"a": 4, "b": 6.605, "c": 7.911}, "sites": [["Zr", "4e", 0, 0.25, 0.0723], ["Ga", "8h", 0, 0.0506, 0.6544]], "relaxed_in": "r²SCAN", "starting_structure": "a calculated one from the Alexandria database"}, "values": {"filled_shells": {"Zr 4d": {"electrons_per_atom": 3.2, "centre_eV": -2.21, "lower_mark_eV": -6.4, "upper_mark_eV": -0.6}, "Ga 4s": {"electrons_per_atom": 1.0, "centre_eV": -7.6, "lower_mark_eV": -10.5, "upper_mark_eV": -3.4}, "Ga 4p": {"electrons_per_atom": 2.2, "centre_eV": -3.89, "lower_mark_eV": -8.6, "upper_mark_eV": -1.4}}, "states_at_the_fermi_level_per_eV_per_atom": 0.15, "mean_states_per_eV_per_atom_in_ranges_from_the_fermi_level": {"−1.5 to 0 eV": 0.4, "−0.3 to 0 eV": 0.18, "0 to 0.3 eV": 0.16, "0 to 1.5 eV": 0.46}, "shares_at_the_fermi_level_percent": {"Zr 4d": 71, "Ga 4p": 24, "Ga 4s": 2, "the rest": 3}, "states_at_the_fermi_level_per_eV_per_atom_of_its_element": {"Zr 4d": 0.32, "Ga 4s": 0.005, "Ga 4p": 0.055}}, "ground_state": {"method": "r²SCAN", "program": "our DFT code", "energy_above_hull_meV_per_atom": 0, "magnetic_order": "none"}, "notes_on_the_results": {"notes": ["Within 1.5 eV of the Fermi level the density of states, per eV and atom and averaged over about 0.1 eV, is highest (0.65) at +1.15 eV. Within 1.5 eV of the Fermi level it is lowest (0.13) at +0.05 eV."]}, "run_times": {"this_property": ["Our DFT code, r²SCAN single point with density of states (6 atoms, 10×10×10 k-mesh, 19×19×19 k-mesh for the density of states): 25 s on 16 vCPUs (AMD EPYC)."]}}